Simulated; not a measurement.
{"series": "Selective deposition: SiH₃(NSi₂H₆) [trisilylamine] on each surface", "what_changes": "the surface", "about": "These values are gathered from the members' own records, and the series may have further members that aren't given here. A pair of members is compared in the methods that have both. The methods disagree on it if two put it in opposite orders, each by more than any stated margin, and it's otherwise too close to tell if one is within that margin. Signs are counted likewise. A percentage is null where the mean size is within the margin. Agreement between methods doesn't show that they're right.", "quantities": [{"quantity": "the whole molecule's adsorption energy, in eV", "methods_and_checks": ["Plane-wave PAW DFT on slabs in the DFT code. Learned potentials proposed the structures, r²SCAN+rVV10 converged them, and any other method is a single point on those. Energies have no zero-point terms. The fastest of the searched reactions is taken for each member, by transition-state theory at 250 °C and 10 Pa, so its sort can change along the series. No rate can exceed the gas's collisions with a site. A star marks what is bound to the surface, and an amorphous face is one small patch, whose sites may not be typical. A product can fall back until its by-product leaves, or until a further step uses it up, which is assumed to take a second. An H atom that splits off an arriving molecule on a metal is assumed not to return. This method's transition states missed our check against measurements: r²SCAN+rVV10 put 18 of 19, mostly of small molecules on silicon and metals, lower against the gas than experiments do, and was off by 0.38 eV on average (76% of their mean size, or 3.7 decades in a rate at 250 °C), and rev-vdW-DF2 by 0.30 eV (59%). A second check judged r²SCAN+rVV10's mean errors by pass marks that we fixed beforehand. Its measurements are mostly of small molecules, and its desorptions mostly of weakly bound ones, near 200 K. The 55 free-energy barriers to desorption from metals were 22% off, mostly too high, which passes, but is no better than guessing one value for all (rev-vdW-DF2 was 30% off, mostly too low, and misses). Without Au and Ag r²SCAN+rVV10's error is 32%, which would miss. The 31 on bare oxides and graphite were 18% off, which passes (rev-vdW-DF2 was 29% off, and misses). The 20 prefactors of desorption were 1.5 decades off, mostly too high, which only just passes, but is no better than guessing one value for all. The 16 free-energy barriers to a first reaction on metals were 26% off, mostly too low, which misses (rev-vdW-DF2 was 26% off, mostly too low, and misses). The 14 free-energy barriers to a layer's decomposition on metals were 51% off, mostly too high, which misses, and is no better than guessing one value for all (rev-vdW-DF2 was 50% off, and misses). The worst was four times too high, in a perfect layer that left its fragments no free site, and 3 more layers gave no value. The 10 chances that a precursor reacts at a collision were 4.2 decades off, too high in 8, which misses, and is no better than guessing one value for all (rev-vdW-DF2 was 4.0 decades off, too high in 8, and misses). About half of those references are our estimates from the dose that saturates a face, whereas the calculation is for its best site. The 12 chances that H₂ or CH₄ reacts at a collision with a metal were 1.6 decades off, too high in 12, which passes (rev-vdW-DF2 was 1.0 decades off, too high in 10, and passes). The 43 full layers' densities were 27% off, which misses. On metals the outcome was right for 42 of 43 molecules that react on heating, and 18 of 27 that leave whole, which misses. Another 5 of its slowest cases hadn't ended. No rate was checked for a precursor of Mo, Ru or Hf, on a native oxide, or for any precursor on a layer. These are calculated steps on ideal slabs, and no forecast of whether or where a film grows, even where the methods agree. A rule that we built on such steps called 22 of 50 published cases of selective deposition rightly (44%), where always saying “no selectivity” gets 25."], "members": [{"member": "Si(100)-(2×1), with one H on each dimer atom", "note": "Our H-terminated Si(100) is taken to keep all its H, but a dimer's loss of H₂ costs only 2.2 eV on average in r²SCAN+rVV10. So a hot face has some bare dimers, whose reactions are left out, and can outweigh those that are given.", "r²SCAN+rVV10": -0.42, "rev-vdW-DF2": -0.44, "optB88-vdW": -0.58, "HSE06-D3(BJ)": -0.64, "ωB97M-V": -0.58}, {"member": "amorphous SiO₂ with 4.1 OH per nm²", "r²SCAN+rVV10": -0.69, "rev-vdW-DF2": -0.66, "optB88-vdW": -0.95, "HSE06-D3(BJ)": -0.92, "ωB97M-V": -0.78}, {"member": "amorphous Si₃N₄ with 4.3 NH₂ and 4.3 NH per nm²", "r²SCAN+rVV10": -0.69, "rev-vdW-DF2": -0.64, "optB88-vdW": -0.81, "HSE06-D3(BJ)": -0.91, "ωB97M-V": -0.79}, {"member": "bare Cu(111)", "r²SCAN+rVV10": -1.33, "rev-vdW-DF2": -0.59, "optB88-vdW": -0.3}, {"member": "bare TiN(100)", "r²SCAN+rVV10": -1.9, "rev-vdW-DF2": -1.55, "optB88-vdW": -1.6}, {"member": "bare W(110)", "r²SCAN+rVV10": -6.92, "rev-vdW-DF2": -5.99, "optB88-vdW": -5.37}, {"member": "methylated amorphous SiO₂ (a model of SiOCH), with 2.8 Si–CH₃ and 1.4 OH per nm²", "r²SCAN+rVV10": -0.53, "rev-vdW-DF2": -0.54, "optB88-vdW": -0.77, "HSE06-D3(BJ)": -0.73, "ωB97M-V": -0.62}], "agreement": {"margin": 0.03, "all methods": {"on_each_member's_sign": {"agree": 7, "disagree": 0}, "on_each_pair's_order": {"agree": 16, "disagree": 4, "too_close_to_tell": 1}}, "rev-vdW-DF2 against r²SCAN+rVV10": {"on_each_member's_sign": {"agree": 7, "disagree": 0}, "on_each_pair's_order": {"agree": 18, "disagree": 2, "too_close_to_tell": 1}, "mean_difference": 0.296, "mean_absolute_difference_as_percent_of_the_mean_size": 17.1, "mean_absolute_difference_in_changes_between_members_as_percent_of_their_mean_size": 20.4}, "optB88-vdW against r²SCAN+rVV10": {"on_each_member's_sign": {"agree": 7, "disagree": 0}, "on_each_pair's_order": {"agree": 16, "disagree": 4, "too_close_to_tell": 1}, "mean_difference": 0.3, "mean_absolute_difference_as_percent_of_the_mean_size": 29.3, "mean_absolute_difference_in_changes_between_members_as_percent_of_their_mean_size": 36.8}, "HSE06-D3(BJ) against r²SCAN+rVV10": {"on_each_member's_sign": {"agree": 4, "disagree": 0}, "on_each_pair's_order": {"agree": 5, "disagree": 0, "too_close_to_tell": 1}, "mean_difference": -0.218, "mean_absolute_difference_as_percent_of_the_mean_size": 37.3, "mean_absolute_difference_in_changes_between_members_as_percent_of_their_mean_size": 9.3}, "ωB97M-V against r²SCAN+rVV10": {"on_each_member's_sign": {"agree": 4, "disagree": 0}, "on_each_pair's_order": {"agree": 5, "disagree": 0, "too_close_to_tell": 1}, "mean_difference": -0.11, "mean_absolute_difference_as_percent_of_the_mean_size": 18.9, "mean_absolute_difference_in_changes_between_members_as_percent_of_their_mean_size": 22.7}}}, {"quantity": "the energy of the fastest reaction's top, from the reactants, in eV", "methods_and_checks": ["Plane-wave PAW DFT on slabs in the DFT code. Learned potentials proposed the structures, r²SCAN+rVV10 converged them, and any other method is a single point on those. Energies have no zero-point terms. The fastest of the searched reactions is taken for each member, by transition-state theory at 250 °C and 10 Pa, so its sort can change along the series. No rate can exceed the gas's collisions with a site. A star marks what is bound to the surface, and an amorphous face is one small patch, whose sites may not be typical. A product can fall back until its by-product leaves, or until a further step uses it up, which is assumed to take a second. An H atom that splits off an arriving molecule on a metal is assumed not to return. This method's transition states missed our check against measurements: r²SCAN+rVV10 put 18 of 19, mostly of small molecules on silicon and metals, lower against the gas than experiments do, and was off by 0.38 eV on average (76% of their mean size, or 3.7 decades in a rate at 250 °C), and rev-vdW-DF2 by 0.30 eV (59%). A second check judged r²SCAN+rVV10's mean errors by pass marks that we fixed beforehand. Its measurements are mostly of small molecules, and its desorptions mostly of weakly bound ones, near 200 K. The 55 free-energy barriers to desorption from metals were 22% off, mostly too high, which passes, but is no better than guessing one value for all (rev-vdW-DF2 was 30% off, mostly too low, and misses). Without Au and Ag r²SCAN+rVV10's error is 32%, which would miss. The 31 on bare oxides and graphite were 18% off, which passes (rev-vdW-DF2 was 29% off, and misses). The 20 prefactors of desorption were 1.5 decades off, mostly too high, which only just passes, but is no better than guessing one value for all. The 16 free-energy barriers to a first reaction on metals were 26% off, mostly too low, which misses (rev-vdW-DF2 was 26% off, mostly too low, and misses). The 14 free-energy barriers to a layer's decomposition on metals were 51% off, mostly too high, which misses, and is no better than guessing one value for all (rev-vdW-DF2 was 50% off, and misses). The worst was four times too high, in a perfect layer that left its fragments no free site, and 3 more layers gave no value. The 10 chances that a precursor reacts at a collision were 4.2 decades off, too high in 8, which misses, and is no better than guessing one value for all (rev-vdW-DF2 was 4.0 decades off, too high in 8, and misses). About half of those references are our estimates from the dose that saturates a face, whereas the calculation is for its best site. The 12 chances that H₂ or CH₄ reacts at a collision with a metal were 1.6 decades off, too high in 12, which passes (rev-vdW-DF2 was 1.0 decades off, too high in 10, and passes). The 43 full layers' densities were 27% off, which misses. On metals the outcome was right for 42 of 43 molecules that react on heating, and 18 of 27 that leave whole, which misses. Another 5 of its slowest cases hadn't ended. No rate was checked for a precursor of Mo, Ru or Hf, on a native oxide, or for any precursor on a layer. These are calculated steps on ideal slabs, and no forecast of whether or where a film grows, even where the methods agree. A rule that we built on such steps called 22 of 50 published cases of selective deposition rightly (44%), where always saying “no selectivity” gets 25."], "members": [{"member": "Si(100)-(2×1), with one H on each dimer atom", "note": "Si–H* + SiH₃(NSi₂H₆) → Si–SiH₃* + disilazane. Our H-terminated Si(100) is taken to keep all its H, but a dimer's loss of H₂ costs only 2.2 eV on average in r²SCAN+rVV10. So a hot face has some bare dimers, whose reactions are left out, and can outweigh those that are given.", "r²SCAN+rVV10": 1.24, "rev-vdW-DF2": 1.09, "optB88-vdW": 1.07, "HSE06-D3(BJ)": 0.86, "ωB97M-V": 1.24}, {"member": "amorphous SiO₂ with 4.1 OH per nm²", "note": "O–H* + SiH₃(NSi₂H₆) → O–SiH₃* + disilazane.", "r²SCAN+rVV10": -0.07, "rev-vdW-DF2": -0.15, "optB88-vdW": -0.32, "HSE06-D3(BJ)": -0.16, "ωB97M-V": -0.07}, {"member": "amorphous Si₃N₄ with 4.3 NH₂ and 4.3 NH per nm²", "note": "N–H* + SiH₃(NSi₂H₆) → N–SiH₂(NSi₂H₆)* + H₂. Another proposed path, which might be lower, came to nothing in DFT. Its top has no imaginary vibration among the atoms that were moved, so it's very flat, or needs more of the face to move.", "r²SCAN+rVV10": 0.26, "rev-vdW-DF2": 0.34, "optB88-vdW": 0.27, "HSE06-D3(BJ)": 0.09, "ωB97M-V": 0.45}, {"member": "bare Cu(111)", "note": "SiH₃(NSi₂H₆) → SiH₂(NSi₂H₆)* + H*.", "r²SCAN+rVV10": -1.29, "rev-vdW-DF2": -0.53, "optB88-vdW": -0.22}, {"member": "bare TiN(100)", "note": "SiH₃(NSi₂H₆) → SiH₂(NSi₂H₆)* + H*.", "r²SCAN+rVV10": -0.88, "rev-vdW-DF2": -0.47, "optB88-vdW": -0.55}, {"member": "bare W(110)", "note": "SiH₃(NSi₂H₆) → SiH₂(NSi₂H₆)* + H*.", "r²SCAN+rVV10": -6.92, "rev-vdW-DF2": -5.99, "optB88-vdW": -5.37}, {"member": "methylated amorphous SiO₂ (a model of SiOCH), with 2.8 Si–CH₃ and 1.4 OH per nm²", "note": "O–H* + SiH₃(NSi₂H₆) → O–SiH₃* + disilazane.", "r²SCAN+rVV10": 0.45, "rev-vdW-DF2": 0.38, "optB88-vdW": 0.21, "HSE06-D3(BJ)": 0.31, "ωB97M-V": 0.46}], "agreement": {"margin": 0.03, "all methods": {"on_each_member's_sign": {"agree": 7, "disagree": 0}, "on_each_pair's_order": {"agree": 18, "disagree": 3}}, "rev-vdW-DF2 against r²SCAN+rVV10": {"on_each_member's_sign": {"agree": 7, "disagree": 0}, "on_each_pair's_order": {"agree": 21, "disagree": 0}, "mean_difference": 0.269, "mean_absolute_difference_as_percent_of_the_mean_size": 22.3, "mean_absolute_difference_in_changes_between_members_as_percent_of_their_mean_size": 18.6}, "optB88-vdW against r²SCAN+rVV10": {"on_each_member's_sign": {"agree": 7, "disagree": 0}, "on_each_pair's_order": {"agree": 18, "disagree": 3}, "mean_difference": 0.329, "mean_absolute_difference_as_percent_of_the_mean_size": 32.6, "mean_absolute_difference_in_changes_between_members_as_percent_of_their_mean_size": 29.3}, "HSE06-D3(BJ) against r²SCAN+rVV10": {"on_each_member's_sign": {"agree": 4, "disagree": 0}, "on_each_pair's_order": {"agree": 6, "disagree": 0}, "mean_difference": -0.195, "mean_absolute_difference_as_percent_of_the_mean_size": 38.6, "mean_absolute_difference_in_changes_between_members_as_percent_of_their_mean_size": 21.8}, "ωB97M-V against r²SCAN+rVV10": {"on_each_member's_sign": {"agree": 4, "disagree": 0}, "on_each_pair's_order": {"agree": 5, "disagree": 0, "too_close_to_tell": 1}, "mean_difference": 0.05, "mean_absolute_difference_as_percent_of_the_mean_size": 9.9, "mean_absolute_difference_in_changes_between_members_as_percent_of_their_mean_size": 14.1}}}, {"quantity": "the fastest reaction's barrier from the bound molecule, in eV", "methods_and_checks": ["Plane-wave PAW DFT on slabs in the DFT code. Learned potentials proposed the structures, r²SCAN+rVV10 converged them, and any other method is a single point on those. Energies have no zero-point terms. The fastest of the searched reactions is taken for each member, by transition-state theory at 250 °C and 10 Pa, so its sort can change along the series. No rate can exceed the gas's collisions with a site. A star marks what is bound to the surface, and an amorphous face is one small patch, whose sites may not be typical. A product can fall back until its by-product leaves, or until a further step uses it up, which is assumed to take a second. An H atom that splits off an arriving molecule on a metal is assumed not to return. This method's transition states missed our check against measurements: r²SCAN+rVV10 put 18 of 19, mostly of small molecules on silicon and metals, lower against the gas than experiments do, and was off by 0.38 eV on average (76% of their mean size, or 3.7 decades in a rate at 250 °C), and rev-vdW-DF2 by 0.30 eV (59%). A second check judged r²SCAN+rVV10's mean errors by pass marks that we fixed beforehand. Its measurements are mostly of small molecules, and its desorptions mostly of weakly bound ones, near 200 K. The 55 free-energy barriers to desorption from metals were 22% off, mostly too high, which passes, but is no better than guessing one value for all (rev-vdW-DF2 was 30% off, mostly too low, and misses). Without Au and Ag r²SCAN+rVV10's error is 32%, which would miss. The 31 on bare oxides and graphite were 18% off, which passes (rev-vdW-DF2 was 29% off, and misses). The 20 prefactors of desorption were 1.5 decades off, mostly too high, which only just passes, but is no better than guessing one value for all. The 16 free-energy barriers to a first reaction on metals were 26% off, mostly too low, which misses (rev-vdW-DF2 was 26% off, mostly too low, and misses). The 14 free-energy barriers to a layer's decomposition on metals were 51% off, mostly too high, which misses, and is no better than guessing one value for all (rev-vdW-DF2 was 50% off, and misses). The worst was four times too high, in a perfect layer that left its fragments no free site, and 3 more layers gave no value. The 10 chances that a precursor reacts at a collision were 4.2 decades off, too high in 8, which misses, and is no better than guessing one value for all (rev-vdW-DF2 was 4.0 decades off, too high in 8, and misses). About half of those references are our estimates from the dose that saturates a face, whereas the calculation is for its best site. The 12 chances that H₂ or CH₄ reacts at a collision with a metal were 1.6 decades off, too high in 12, which passes (rev-vdW-DF2 was 1.0 decades off, too high in 10, and passes). The 43 full layers' densities were 27% off, which misses. On metals the outcome was right for 42 of 43 molecules that react on heating, and 18 of 27 that leave whole, which misses. Another 5 of its slowest cases hadn't ended. No rate was checked for a precursor of Mo, Ru or Hf, on a native oxide, or for any precursor on a layer. These are calculated steps on ideal slabs, and no forecast of whether or where a film grows, even where the methods agree. A rule that we built on such steps called 22 of 50 published cases of selective deposition rightly (44%), where always saying “no selectivity” gets 25."], "members": [{"member": "Si(100)-(2×1), with one H on each dimer atom", "note": "Si–H* + SiH₃(NSi₂H₆) → Si–SiH₃* + disilazane. Our H-terminated Si(100) is taken to keep all its H, but a dimer's loss of H₂ costs only 2.2 eV on average in r²SCAN+rVV10. So a hot face has some bare dimers, whose reactions are left out, and can outweigh those that are given.", "r²SCAN+rVV10": 1.66, "rev-vdW-DF2": 1.53, "optB88-vdW": 1.65, "HSE06-D3(BJ)": 1.5, "ωB97M-V": 1.82}, {"member": "amorphous SiO₂ with 4.1 OH per nm²", "note": "O–H* + SiH₃(NSi₂H₆) → O–SiH₃* + disilazane.", "r²SCAN+rVV10": 0.62, "rev-vdW-DF2": 0.52, "optB88-vdW": 0.63, "HSE06-D3(BJ)": 0.76, "ωB97M-V": 0.72}, {"member": "amorphous Si₃N₄ with 4.3 NH₂ and 4.3 NH per nm²", "note": "N–H* + SiH₃(NSi₂H₆) → N–SiH₂(NSi₂H₆)* + H₂. Another proposed path, which might be lower, came to nothing in DFT. Its top has no imaginary vibration among the atoms that were moved, so it's very flat, or needs more of the face to move.", "r²SCAN+rVV10": 0.95, "rev-vdW-DF2": 0.97, "optB88-vdW": 1.08, "HSE06-D3(BJ)": 1.01, "ωB97M-V": 1.23}, {"member": "bare Cu(111)", "note": "SiH₃(NSi₂H₆) → SiH₂(NSi₂H₆)* + H*.", "r²SCAN+rVV10": 0.04, "rev-vdW-DF2": 0.05, "optB88-vdW": 0.08}, {"member": "bare TiN(100)", "note": "SiH₃(NSi₂H₆) → SiH₂(NSi₂H₆)* + H*.", "r²SCAN+rVV10": 1.03, "rev-vdW-DF2": 1.08, "optB88-vdW": 1.05}, {"member": "bare W(110)", "note": "SiH₃(NSi₂H₆) → SiH₂(NSi₂H₆)* + H*.", "r²SCAN+rVV10": 0.0, "rev-vdW-DF2": 0.0, "optB88-vdW": 0.0}, {"member": "methylated amorphous SiO₂ (a model of SiOCH), with 2.8 Si–CH₃ and 1.4 OH per nm²", "note": "O–H* + SiH₃(NSi₂H₆) → O–SiH₃* + disilazane.", "r²SCAN+rVV10": 0.98, "rev-vdW-DF2": 0.92, "optB88-vdW": 0.99, "HSE06-D3(BJ)": 1.04, "ωB97M-V": 1.08}], "agreement": {"margin": 0.03, "all methods": {"on_each_member's_sign": {"agree": 6, "disagree": 0, "too_close_to_tell": 1}, "on_each_pair's_order": {"agree": 19, "disagree": 0, "too_close_to_tell": 2}}, "rev-vdW-DF2 against r²SCAN+rVV10": {"on_each_member's_sign": {"agree": 6, "disagree": 0, "too_close_to_tell": 1}, "on_each_pair's_order": {"agree": 20, "disagree": 0, "too_close_to_tell": 1}, "mean_difference": -0.03, "mean_absolute_difference_as_percent_of_the_mean_size": 7.0, "mean_absolute_difference_in_changes_between_members_as_percent_of_their_mean_size": 11.6}, "optB88-vdW against r²SCAN+rVV10": {"on_each_member's_sign": {"agree": 6, "disagree": 0, "too_close_to_tell": 1}, "on_each_pair's_order": {"agree": 19, "disagree": 0, "too_close_to_tell": 2}, "mean_difference": 0.0286, "mean_absolute_difference_as_percent_of_the_mean_size": 4.2, "mean_absolute_difference_in_changes_between_members_as_percent_of_their_mean_size": 7.0}, "HSE06-D3(BJ) against r²SCAN+rVV10": {"on_each_member's_sign": {"agree": 4, "disagree": 0}, "on_each_pair's_order": {"agree": 5, "disagree": 0, "too_close_to_tell": 1}, "mean_difference": 0.025, "mean_absolute_difference_as_percent_of_the_mean_size": 10.0, "mean_absolute_difference_in_changes_between_members_as_percent_of_their_mean_size": 28.6}, "ωB97M-V against r²SCAN+rVV10": {"on_each_member's_sign": {"agree": 4, "disagree": 0}, "on_each_pair's_order": {"agree": 5, "disagree": 0, "too_close_to_tell": 1}, "mean_difference": 0.16, "mean_absolute_difference_as_percent_of_the_mean_size": 15.2, "mean_absolute_difference_in_changes_between_members_as_percent_of_their_mean_size": 19.0}}}, {"quantity": "the fastest reaction's effective free-energy barrier G at 250 °C and 10 Pa, in eV, such that its rate for a site is (kT/h) exp(−G/kT)", "methods_and_checks": ["Plane-wave PAW DFT on slabs in the DFT code. Learned potentials proposed the structures, r²SCAN+rVV10 converged them, and any other method is a single point on those. Energies have no zero-point terms. The fastest of the searched reactions is taken for each member, by transition-state theory at 250 °C and 10 Pa, so its sort can change along the series. No rate can exceed the gas's collisions with a site. A star marks what is bound to the surface, and an amorphous face is one small patch, whose sites may not be typical. A product can fall back until its by-product leaves, or until a further step uses it up, which is assumed to take a second. An H atom that splits off an arriving molecule on a metal is assumed not to return. This method's transition states missed our check against measurements: r²SCAN+rVV10 put 18 of 19, mostly of small molecules on silicon and metals, lower against the gas than experiments do, and was off by 0.38 eV on average (76% of their mean size, or 3.7 decades in a rate at 250 °C), and rev-vdW-DF2 by 0.30 eV (59%). A second check judged r²SCAN+rVV10's mean errors by pass marks that we fixed beforehand. Its measurements are mostly of small molecules, and its desorptions mostly of weakly bound ones, near 200 K. The 55 free-energy barriers to desorption from metals were 22% off, mostly too high, which passes, but is no better than guessing one value for all (rev-vdW-DF2 was 30% off, mostly too low, and misses). Without Au and Ag r²SCAN+rVV10's error is 32%, which would miss. The 31 on bare oxides and graphite were 18% off, which passes (rev-vdW-DF2 was 29% off, and misses). The 20 prefactors of desorption were 1.5 decades off, mostly too high, which only just passes, but is no better than guessing one value for all. The 16 free-energy barriers to a first reaction on metals were 26% off, mostly too low, which misses (rev-vdW-DF2 was 26% off, mostly too low, and misses). The 14 free-energy barriers to a layer's decomposition on metals were 51% off, mostly too high, which misses, and is no better than guessing one value for all (rev-vdW-DF2 was 50% off, and misses). The worst was four times too high, in a perfect layer that left its fragments no free site, and 3 more layers gave no value. The 10 chances that a precursor reacts at a collision were 4.2 decades off, too high in 8, which misses, and is no better than guessing one value for all (rev-vdW-DF2 was 4.0 decades off, too high in 8, and misses). About half of those references are our estimates from the dose that saturates a face, whereas the calculation is for its best site. The 12 chances that H₂ or CH₄ reacts at a collision with a metal were 1.6 decades off, too high in 12, which passes (rev-vdW-DF2 was 1.0 decades off, too high in 10, and passes). The 43 full layers' densities were 27% off, which misses. On metals the outcome was right for 42 of 43 molecules that react on heating, and 18 of 27 that leave whole, which misses. Another 5 of its slowest cases hadn't ended. No rate was checked for a precursor of Mo, Ru or Hf, on a native oxide, or for any precursor on a layer. These are calculated steps on ideal slabs, and no forecast of whether or where a film grows, even where the methods agree. A rule that we built on such steps called 22 of 50 published cases of selective deposition rightly (44%), where always saying “no selectivity” gets 25."], "members": [{"member": "Si(100)-(2×1), with one H on each dimer atom", "note": "Si–H* + SiH₃(NSi₂H₆) → Si–SiH₃* + disilazane. In r²SCAN+rVV10 that rate is 10^-14.2 s⁻¹. Our H-terminated Si(100) is taken to keep all its H, but a dimer's loss of H₂ costs only 2.2 eV on average in r²SCAN+rVV10. So a hot face has some bare dimers, whose reactions are left out, and can outweigh those that are given.", "r²SCAN+rVV10": 2.82, "rev-vdW-DF2": 2.68, "optB88-vdW": 2.66, "HSE06-D3(BJ)": 2.45, "ωB97M-V": 2.83}, {"member": "amorphous SiO₂ with 4.1 OH per nm²", "note": "O–H* + SiH₃(NSi₂H₆) → O–SiH₃* + disilazane. In r²SCAN+rVV10 that rate is 10^-1.5 s⁻¹.", "r²SCAN+rVV10": 1.51, "rev-vdW-DF2": 1.43, "optB88-vdW": 1.26, "HSE06-D3(BJ)": 1.42, "ωB97M-V": 1.51}, {"member": "amorphous Si₃N₄ with 4.3 NH₂ and 4.3 NH per nm²", "note": "N–H* + SiH₃(NSi₂H₆) → N–SiH₂(NSi₂H₆)* + H₂. Another proposed path, which might be lower, came to nothing in DFT. Its top has no imaginary vibration among the atoms that were moved, so it's very flat, or needs more of the face to move. In r²SCAN+rVV10 that rate is 10^-4.0 s⁻¹.", "rev-vdW-DF2": 1.84, "optB88-vdW": 1.78, "HSE06-D3(BJ)": 1.6, "ωB97M-V": 1.95}, {"member": "bare Cu(111)", "note": "SiH₃(NSi₂H₆) → SiH₂(NSi₂H₆)* + H*. In r²SCAN+rVV10 that rate is 10^4.3 s⁻¹. By r²SCAN+rVV10 at 250 °C its H could return within a second, so its rate holds only if that H is carried off.", "r²SCAN+rVV10": 0.9, "rev-vdW-DF2": 0.94, "optB88-vdW": 1.23}, {"member": "bare TiN(100)", "note": "SiH₃(NSi₂H₆) → SiH₂(NSi₂H₆)* + H*. In r²SCAN+rVV10 that rate is 10^3.9 s⁻¹. By r²SCAN+rVV10 at 250 °C its H could return within a second, so its rate holds only if that H is carried off.", "r²SCAN+rVV10": 0.95, "rev-vdW-DF2": 1.19, "optB88-vdW": 1.11}, {"member": "bare W(110)", "note": "SiH₃(NSi₂H₆) → SiH₂(NSi₂H₆)* + H*. In r²SCAN+rVV10 that rate is 10^4.3 s⁻¹. By r²SCAN+rVV10 at 250 °C its H could return within a second, so its rate holds only if that H is carried off. Even unreacted, the molecule stays bound for over a second.", "r²SCAN+rVV10": 0.9, "rev-vdW-DF2": 0.9, "optB88-vdW": 0.9}, {"member": "methylated amorphous SiO₂ (a model of SiOCH), with 2.8 Si–CH₃ and 1.4 OH per nm²", "note": "O–H* + SiH₃(NSi₂H₆) → O–SiH₃* + disilazane. In r²SCAN+rVV10 that rate is 10^-5.8 s⁻¹.", "r²SCAN+rVV10": 1.96, "rev-vdW-DF2": 1.89, "optB88-vdW": 1.72, "HSE06-D3(BJ)": 1.81, "ωB97M-V": 1.96}]}]}